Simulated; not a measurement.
{"formula": "NdRhSi2", "space_group": "Cmcm", "property": "orbital make-up of the electronic states", "method": {"name": "r²SCAN, with Löwdin's projections of the states", "program": "our DFT code", "known_error": "In our tests on 61 crystals, our DFT code and VASP agreed within 0.05 eV on a centre and 1 point on a share nine times in ten, but another choice of orbitals often changes a share by 10 to 60% of itself, and typically moves a centre by 0.1 eV, or by 0.3 for an early metal's d and 0.7 for a metal's p."}, "notes": ["Our DFT code projects the states on free atoms' orbitals, made orthogonal by Löwdin's method, and our own script averages over energy, so counts and shares are approximate.", "A shell's centre is the mean energy of the middle 80% of its filled states, over all its element's atoms, and its marks are the means around their 10% and 90% points. Its count includes its share of the bonds, so a formally empty shell has one too.", "Energies are from the Fermi level, and states are counted down to −12 eV, or −17 for Nd 5d and Si 3p. A shell may have gaps between its marks, so its centre is a mean and needn't be a level. Weight in a distant band can pull a mark far out, and the centre too.", "Densities of states are of both spins, and are converged to about 5%, except beside narrow peaks and in dips. Those at the Fermi level are averaged over about 0.1 eV, so beside a steep edge they take in its tail.", "The rest of the states lies in shells that aren't named, such as most elements' outer s, or in no orbital, as between the atoms. Most metals' empty p shells aren't projected on, so their neighbours' counts and shares take in part of that weight.", "The d shell of Nd is wide enough to take in part of the neighbours' states, so its weight in the filled states and at the Fermi level can be too high.", "The remaining notes are on the crystal's structure and ground state.", "Nd is calculated as trivalent, with its 4f electrons held in the core, so their moment and levels are left out. Its PAW file is pslibrary's, regenerated with an added f projector that was set by agreement with VASP."], "values": {"filled_shells": {"Nd 5d": {"electrons_per_atom": 2.3, "centre_eV": -2.49, "lower_mark_eV": -7.6, "upper_mark_eV": -0.3}, "Rh 4d": {"electrons_per_atom": 8.4, "centre_eV": -3.15, "lower_mark_eV": -5.4, "upper_mark_eV": -1.2}, "Si 3p": {"electrons_per_atom": 2.7, "centre_eV": -3.32, "lower_mark_eV": -6.7, "upper_mark_eV": -0.7}}, "states_at_the_fermi_level_per_eV_per_atom": 0.44, "mean_states_per_eV_per_atom_in_ranges_from_the_fermi_level": {"−1.5 to 0 eV": 0.58, "−0.3 to 0 eV": 0.5, "0 to 0.3 eV": 0.41, "0 to 1.5 eV": 0.31}, "shares_at_the_fermi_level_percent": {"Nd 5d": 35, "Si 3p": 32, "Rh 4d": 21, "the rest": 11}, "states_at_the_fermi_level_per_eV_per_atom_of_its_element": {"Nd 5d": 0.63, "Rh 4d": 0.37, "Si 3p": 0.29}}, "structure": {"cell": {"a": 4.26, "b": 16.739, "c": 4.175}, "sites": [["Nd", "4c", 0, 0.1052, 0.25], ["Rh", "4c", 0, 0.3198, 0.25], ["Si", "4c", 0, 0.4602, 0.25], ["Si", "4c", 0, 0.7505, 0.25]], "relaxed_in": "r²SCAN", "starting_structure": "a calculated one from the Materials Project"}, "ground_state": {"method": "r²SCAN", "program": "our DFT code", "energy_above_hull_meV_per_atom": 6, "magnetic_order_without_4f_moments": "none"}, "notes_on_the_results": {"notes": ["Within 1.5 eV of the Fermi level the density of states, per eV and atom and averaged over about 0.1 eV, is highest (0.68) at −0.55 eV. Within 1.5 eV of the Fermi level it is lowest (0.21) at +1.45 eV."]}, "run_times": {"this_property": ["Our DFT code, r²SCAN single point with density of states (8 atoms, 9×9×9 k-mesh, 16×16×16 k-mesh for the density of states): 27 s on 16 vCPUs (AMD EPYC)."]}}